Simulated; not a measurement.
{"property": "capture of carriers at a defect's level", "host": "α-quartz SiO₂", "formula": "SiO2", "space_group": "P3_221", "defect": "Al on a site of Si next to Ga on a site of Si", "symbol": "Al_Si–Ga_Si", "level": "(+1/0)", "series": ["Capture at the levels of Al_Si–Ga_Si in α-quartz SiO₂", "Capture at the (+1/0) level of Al_Si in α-quartz SiO₂, alone and with a neighbouring defect", "Capture at the (+1/0) level of Ga_Si in α-quartz SiO₂, alone and with a neighbouring defect"], "method": "Every value is calculated by DFT, and not measured, in our plane-wave PAW DFT code. Each is under its method's name: the screened hybrid HSE06; DD-r²SCAN, which is r²SCAN with a share of 1/ε∞ = 0.417 of unscreened exact exchange; the middle-range hybrid HISS; or plain r²SCAN, whose gap is too narrow. The cell has 144 sites, on r²SCAN's lattice, with one mean-value k-point and smooth cutoffs centred on 510 eV (HSE06 and HISS) and 540 eV (DD-r²SCAN and r²SCAN). Each charge's start came from a search of many sites, shapes and spins in r²SCAN and HSE06, on an earlier build. HSE06 relaxed those starts. To find two states that a downhill path joins, one charge's structure is then given the other charge and relaxed. Each method relaxed both states at those spins, and followed each along the line through the minima, with closed shells kept unpolarised. Lower electronic states were searched for at both minima's structures, and not at the other points. The points take a looser SCF tolerance than the default, which moved a test's energy by under 0.2 meV. Where the carrier leaves its orbital on the defect, the difference of the two curves is extended as a straight line. Levels have Kumagai and Oba's correction (Phys. Rev. B 89, 195205), and count from that method's own band edges. The ions beyond the cell are added, as a second vibration that a point charge displaces, to the relaxation energies, Huang–Rhys factors, light, barriers and cross-sections. Cross-sections follow Alkauskas, Yan and Van de Walle (Phys. Rev. B 90, 075202), on each method's anharmonic curves. All take HSE06's electron–phonon coupling with the bands within 26 meV of the edge, uncorrected for the cell's charge, and a point charge's Sommerfeld factor at HSE06's harmonic mean mass. That analysis is by our own code. There is no spin–orbit coupling, dispersion term, vibrational entropy or narrowing of the gap by vibrations.", "lab_check": {"result": "This kind missed most of the marks that were set before it was compared with measurements. Only its levels passed. The figures are HSE06's, mostly for Si, Ge and GaN, and no gate oxide or silicon nitride was checked.", "levels": "Passed in HSE06 and DD-r²SCAN, and missed in the other two. 55 of 57 were found, and missed by 0.13 eV on average (10% of the gap), and by up to 0.67. DD-r²SCAN's missed by 0.13, HISS's by 0.18 and r²SCAN's by 0.28. Differences within a host missed by 0.14 eV, which is 90% of their mean size, though those over 0.2 eV had the right sign in 93% of pairs. The only three in oxides (Ga₂O₃ and ZnO) were all about 0.4 eV too shallow (34 to 71% of their depth). HSE06's gaps of GaN and AlN are 8% too narrow, and the other hybrids' 5 to 16% too wide. Oxides' gaps may be further off.", "relaxation_energies": "Missed. 20 were too large by 0.17 eV on average (53% of the measured mean), as an offset and not a factor, and the other hybrids' were larger still. In GaN about 0.07 eV of that comes from how the measured ones are defined. Changes within a host were good to 28%, and those over 0.1 eV had the right sign in 96% of pairs. Ten phonon energies were 37% too low, largely as they leave out the ions beyond the cell.", "light": "Missed. All 16 energies were too low, by 0.45 eV on average (17%; DD-r²SCAN's missed by 12% and HISS's by 11%) and by up to 1.3 in ZnO, though changes over 0.2 eV within a host all had the right sign. Ten widths in GaN were within 11% on average, but their order was unreliable.", "cross_sections": "Missed badly. 30 of 44 got a value. The 16 that release under three times their relaxation energy were off by a median factor of 10, and by up to 10⁵. The other 14 were off by a median factor of about 6,000, and by up to 10¹⁰ or more, nearly all too low, as were all 7 at attractive centres.", "barriers": "Missed. The cross-sections' own had a value for only 11, which missed by 0.02 eV on average, or as much as their size. Of the 16 classical barriers on the curves, 8 were under 0.1 eV, and the rest were 0.12 to 2.3 eV. So a high barrier or a small cross-section here doesn't show that the real capture is slow."}, "known_error": "A random sample, of 69 levels of 25 defects, was repeated in HSE06 in a cell about twice as large, at one k-point. In gaps over 2 eV the levels moved by 0.3% of the gap on average, the relaxation energies by 1.5% of their mean and the barriers by 5% of theirs. In narrower gaps those were 1.3%, 7% and 27%, the last mostly in a few cases. Cross-sections typically moved under twofold, but at worst by over 10⁵ (in Ge). By the later, fuller set of those repeats, about one in nine distances between the minima, and one in seven Huang–Rhys factors, moved by 10% or more. Searching 26 crossings in all coordinates changed their barriers by about 20% of their mean, and lowered 5 by over 0.1 eV. In a small cell, VASP's HSE06 repeated 172 sums of the two relaxation energies to 0.3% of their mean in the wider gaps, and to 0.5% in the narrower. In one more it ended in another electronic state, and was 55% higher. A barrier that rests on an extended curve is rough. Searching 61 defects again, with three times the random moves, found a lower state at 7 of their 183 stable charges (4%).", "definitions": "Q is the mass-weighted distance along the straight line from the higher charge's minimum (x = 0) to the lower's (x = 1). A charge's relaxation energy is its energy at the other's structure above its own minimum. Its phonon energy is from the cell's curvature along Q about that minimum, and its Huang–Rhys factor counts the phonons in its relaxation. A barrier on the curves is the least classical energy at which the two states meet, with the carrier at its band's edge. Tunnelling or a crossing off the line can make a real activation energy far lower, and a repulsive centre's field adds to it. Marcus's is (released − λ)²/4λ, for the mean relaxation energy λ, where the two are within twofold. A capture is inverted if it releases more than the final charge's relaxation energy. Light's energies are vertical ones, between the level and that band's edge. They're given where they lie in the gap and both charges keep the carrier on the defect, and don't show that it glows. A width is at half height, for a Gaussian. It takes one vibration along the line for all those in the cell, and so is narrower than they would give wherever soft and stiff ones both take part. A cross-section is for direct capture by many phonons alone, into one final structure, and is the coefficient over √(3kT/m), with the density-of-states mass. It leaves out capture through excited or hydrogen-like states, other vibrations, Auger capture and light, so a real one can be far larger. The carrier is taken to be in its band, though many oxides trap holes by themselves. A host's atom between the sites, with an empty site beside it, has sometimes just swung aside by about 1 Å, with its bonds whole. A small v is a vacancy.", "notes_with_values_in_HSE06_unless_they_name_another_method": ["Some of these results are doubtful; see the notes after them."], "band_gap_eV": {"HSE06": 7.82, "DD-r²SCAN": 10.58, "HISS": 8.97, "r²SCAN": 6.61}, "level_above_valence_band_eV": {"HSE06": 0.36, "DD-r²SCAN": 2.06, "HISS": 0.93, "r²SCAN": -0.15}, "distance_between_the_minima_u½Å": {"HSE06": 3.07, "DD-r²SCAN": 3.14, "HISS": 3.13, "r²SCAN": 1.72}, "longest_move_of_an_atom_Å": {"HSE06": 0.24, "DD-r²SCAN": 0.27, "HISS": 0.26, "r²SCAN": 0.13}, "part_of_each_relaxation_energy_from_ions_beyond_the_cell_eV": 0.33, "states": [{"charge": 1, "net_spin_μB": 1, "structure_in_HSE06": "One Al lies 0.37 Å from a 4-fold site of Si, with 4 O at 1.64 to 1.84 Å. One Ga lies on a 4-fold site of Si, with 4 O at 1.73 to 1.99 Å. Those two atoms are 3.17 Å apart. Of the host's other atoms, these have drawn together: O–O from 2.62 to 1.49 Å.", "relaxation_is_a_rough_one_from_an_extended_curve_in": "HSE06, HISS and r²SCAN", "relaxation_energy_eV": {"HSE06": 1.15, "DD-r²SCAN": 1.59, "HISS": 1.48, "r²SCAN": 0.46}, "phonon_energy_meV": {"HSE06": 27, "DD-r²SCAN": 32, "HISS": 31, "r²SCAN": 16}, "Huang_Rhys_factor": {"HSE06": 33.0, "DD-r²SCAN": 42.0, "HISS": 40.0, "r²SCAN": 11.0}}, {"charge": 0, "net_spin_μB": 0, "structure_in_HSE06": "One Al lies 0.34 Å from a 4-fold site of Si, with 4 O at 1.65 to 1.83 Å. One Ga lies on a 4-fold site of Si, with 4 O at 1.75 to 2.11 Å. Those two atoms are 3.22 Å apart. Of the host's other atoms, these have drawn together: O–O from 2.62 to 1.50 Å.", "relaxation_energy_eV": {"HSE06": 1.51, "DD-r²SCAN": 1.85, "HISS": 1.8, "r²SCAN": 0.58}, "phonon_energy_meV": {"HSE06": 34, "DD-r²SCAN": 39, "HISS": 39, "r²SCAN": 27}, "Huang_Rhys_factor": {"HSE06": 37.0, "DD-r²SCAN": 41.0, "HISS": 41.0, "r²SCAN": 12.0}}], "electron_capture": {"reaction": "Al_Si–Ga_Si(+1) + e⁻ → Al_Si–Ga_Si(0)", "centre": "attractive", "energy_released_eV": {"HSE06": 7.46, "DD-r²SCAN": 8.52, "HISS": 8.04, "r²SCAN": 6.75}, "barrier_rests_on_an_extended_curve_in": "r²SCAN", "barrier_on_the_curves_eV": {"HSE06": "over 2.5", "DD-r²SCAN": "over 2.5", "HISS": "over 2.5", "r²SCAN": "over 2.5"}, "Marcus's_barrier_eV": {"HSE06": "over 2.5", "DD-r²SCAN": "over 2.5", "HISS": "over 2.5", "r²SCAN": "over 2.5"}, "emitted_light_eV": {"HSE06": 5.95, "DD-r²SCAN": 6.67, "HISS": 6.24, "r²SCAN": 6.17}, "its_width_at_0_K_eV": {"HSE06": 0.67, "DD-r²SCAN": 0.72, "HISS": 0.71, "r²SCAN": 0.54}, "absorbed_light_that_frees_the_carrier_eV": {"DD-r²SCAN": 10.11}, "doubts_on_the_cross_section": "In HSE06 the capture releases over three times its relaxation energy, where one vibration gives far too little, and other routes usually take over. The coupling along the line is very weak, as it is where symmetry forbids it, so other vibrations, or a band just past the edge, may carry the capture. An attractive centre often captures much faster through its hydrogen-like states.", "direct_multiphonon_cross_section_at_300_K_cm²": {"HSE06": "under 1e-24", "DD-r²SCAN": "under 1e-24", "HISS": "under 1e-24", "r²SCAN": "under 1e-24"}, "in_HSE06": {"coupling_eV_per_u½Å": 0.0034, "coupling_taken_at": "Al_Si–Ga_Si(+1)", "Sommerfeld_factor_at_300_K": 25.0}}, "hole_capture": {"reaction": "Al_Si–Ga_Si(0) + h⁺ → Al_Si–Ga_Si(+1)", "centre": "neutral", "energy_released_eV": {"HSE06": 0.36, "DD-r²SCAN": 2.06, "HISS": 0.93, "r²SCAN": -0.15}, "barrier_rests_on_an_extended_curve_in": "HSE06, DD-r²SCAN, HISS and r²SCAN", "barrier_on_the_curves_eV": {"DD-r²SCAN": 0.05, "HISS": 0.06}, "Marcus's_barrier_eV": {"HSE06": 0.18, "DD-r²SCAN": 0.02, "HISS": 0.08, "r²SCAN": 0.21}, "emitted_light_eV": {"DD-r²SCAN": 0.47}, "absorbed_light_that_frees_the_carrier_eV": {"HSE06": 1.87, "DD-r²SCAN": 3.91, "HISS": 2.73, "r²SCAN": 0.44}, "direct_multiphonon_cross_section_at_300_K_cm²": {"HSE06": 1e-16, "DD-r²SCAN": 5.4e-15, "HISS": 2.3e-15, "r²SCAN": 1.5e-18}, "its_range_among_the_hybrids_in_decades": 1.7, "in_HSE06": {"coupling_eV_per_u½Å": 0.02, "coupling_taken_at": "Al_Si–Ga_Si(+1)", "Sommerfeld_factor_at_300_K": 1.0, "coefficient_at_300_K_cm³_per_s": 5.9e-10, "cross_section_cm²": {"150 K": 2.3e-17, "450 K": 2.3e-16}, "its_activation_energy_near_300_K_eV": 0.06}}, "agreement_between_methods": {"the_level_lies": {"in the gap's lower half": "HSE06, DD-r²SCAN and HISS", "outside the gap": "r²SCAN"}, "the_lower_barrier_on_the_curves_is": {"the hole's": "HSE06, DD-r²SCAN, HISS and r²SCAN"}, "the_electron's_capture_is": {"inverted": "HSE06, DD-r²SCAN, HISS and r²SCAN"}, "the_hole's_capture_is": {"not inverted": "HSE06, HISS and r²SCAN", "inverted": "DD-r²SCAN"}, "range_of_λ_among_the_hybrids_as_percent_of_its_mean": 25}, "atoms_in_HSE06": {"orbital_that_takes_the_carrier": "By Löwdin's projections at x = 0.5 and one k-point, which can make like atoms differ, it has 58% on O7 (mostly p), 12% on O9 (mostly p), 10% on O4 (mostly p) and 5% on O10 (mostly p), and 6% on the half of the atoms that is furthest from the defect.", "bonds_and_near_distances_that_change_most_Å_from_+1_to_0": ["O7–Ga1 1.918 → 1.767", "O6–Ga1 1.991 → 2.114", "Si1–O7 1.701 → 1.595", "O9–Si2 1.637 → 1.601", "Si1–O8 1.587 → 1.623", "Si1–O10 1.585 → 1.619"], "columns": "atom | place at x = 0, in Å from the defect's middle | move to x = 1, in Å | moments at x = 0 and 1, in μB | Bader charges likewise", "nearest_atoms": ["Al1 | 1.10 0.13 -1.14 | -0.11 -0.04 0.06 | 0.00 0.00 | 2.58 2.58", "Ga1 | -1.10 -0.13 1.14 | -0.19 -0.15 0.05 | 0.01 0.00 | 2.04 2.03", "O1 | 1.38 -1.07 -2.23 | -0.06 -0.02 0.04 | 0.00 0.00 | -1.68 -1.68", "O2 | 0.40 1.60 -1.43 | 0.05 0.01 -0.03 | 0.00 0.00 | -1.67 -1.67", "O3 | -1.22 0.93 2.51 | -0.04 0.01 -0.06 | 0.00 0.00 | -1.48 -1.51", "O4 | -2.16 0.02 -0.26 | 0.03 0.17 -0.06 | 0.07 0.00 | -1.47 -1.52", "O5 | 1.91 0.26 0.50 | -0.02 -0.02 0.01 | 0.00 0.00 | -0.92 -0.95", "O6 | 0.71 -0.63 0.49 | -0.02 -0.03 0.06 | 0.00 0.00 | -0.73 -0.73", "O7 | -1.66 -1.86 1.73 | -0.07 -0.05 -0.06 | 0.74 0.00 | -0.93 -1.51", "Si1 | -2.81 -2.33 2.89 | 0.08 -0.01 -0.05 | 0.02 0.00 | 3.33 3.34", "O8 | -3.64 -1.10 3.45 | 0.02 -0.03 -0.02 | 0.00 0.00 | -1.67 -1.68", "O9 | -1.78 -2.90 3.97 | -0.08 -0.02 0.11 | 0.09 0.00 | -1.60 -1.68", "O10 | -3.73 -3.38 2.13 | 0.01 -0.10 0.12 | 0.03 0.00 | -1.65 -1.67", "Si2 | -1.24 -4.30 4.61 | -0.03 0.01 0.03 | 0.00 0.00 | 3.35 3.35"]}, "curves_in_HSE06": {"columns": "x | Q in u½Å | the cell's energy in eV above its own minimum, of Al_Si–Ga_Si(+1) | of Al_Si–Ga_Si(0). Brackets mark a point that the curve leaves out, as one charge's electrons are changing their state there or before it, and a dash one that wasn't obtained.", "points": ["-1.67 | -5.14 | 2.604 | 7.379", "-1.24 | -3.82 | 1.407 | 5.336", "-0.83 | -2.55 | 0.611 | 3.648", "-0.43 | -1.31 | 0.156 | 2.289", "0.00 | 0.00 | 0.000 | 1.174", "0.25 | 0.77 | 0.049 | 0.679", "0.50 | 1.54 | 0.185 | 0.311", "0.75 | 2.30 | (0.369) | 0.080", "1.00 | 3.07 | (0.533) | 0.000", "1.33 | 4.10 | (0.754) | 0.153", "1.65 | 5.08 | – | 0.614", "1.97 | 6.07 | – | 1.413", "2.30 | 7.07 | – | 2.612"]}, "host_crystal": {"primitive_cell_Å": ["4.9192 0.0000 0.0000", "-2.4596 4.2602 0.0000", "0.0000 0.0000 5.4160"], "supercell_matrix": [[-2, 1, 0], [-2, -3, 0], [2, 1, 2]], "nearest_image_Å": 13, "means_over_directions_in_r²SCAN": {"optical_permittivity": 2.4, "static_permittivity": 4.5, "mean_longitudinal_optical_phonon_meV": 124}, "masses_of_one_band_and_valley_in_HSE06": {"electron": {"density_of_states": 0.49, "harmonic_mean": 0.49}, "hole": {"density_of_states": 4.2, "harmonic_mean": 3.0}}}, "notes_on_the_results": {"notes_with_values_in_HSE06_unless_they_name_another_method": ["The search for starts, in HSE06 or r²SCAN, met a state well under its own lowest Al_Si–Ga_Si(+1), at this charge or another, in which the host had rearranged further or another defect had formed. That state wasn't taken as a start.", "The search for starts, in HSE06 or r²SCAN, met a state a little under its own lowest Al_Si–Ga_Si(0), at this charge or another, in which the host had rearranged further or another defect had formed. That state wasn't taken as a start.", "In r²SCAN the search's lowest Al_Si–Ga_Si(0) had a net spin of 2 μB, but that method's values here are at HSE06's spin.", "In r²SCAN the level lies outside the gap, so one of the two charges would give up its carrier to a band.", "A level that involves a strongly relaxed state can depend on the cell. "]}, "run_times": ["HSE06 relaxation and search for lower electronic states in our DFT code, 3 runs (144 atoms): 17 to 26 s each on one H100.", "HSE06 in our DFT code: both charges' relaxations, the points of both curves, and the searches for lower electronic states (144 atoms): 128 s on one H100.", "HSE06 relaxation of the perfect supercell, and band edges in the primitive cell, in our DFT code (144 atoms): 15 s on one H200.", "HSE06 electron–phonon couplings with the band edges in our DFT code (144 atoms): 81 s on one H100.", "DD-r²SCAN in our DFT code: both charges' relaxations, the points of both curves, and the searches for lower electronic states (144 atoms): 208 s on one H100.", "DD-r²SCAN relaxation of the perfect supercell, and band edges in the primitive cell, in our DFT code (144 atoms): 14 s on one H200.", "HISS in our DFT code: both charges' relaxations, the points of both curves, and the searches for lower electronic states (144 atoms): 191 s on one H100.", "HISS relaxation of the perfect supercell, and band edges in the primitive cell, in our DFT code (144 atoms): 24 s on one H200.", "r²SCAN in our DFT code: both charges' relaxations, the points of both curves, and the searches for lower electronic states (144 atoms): 557 s on 32 vCPUs (Intel Xeon 6975P-C).", "r²SCAN relaxation of the perfect supercell, and band edges in the primitive cell, in our DFT code (144 atoms): 10 s on 32 vCPUs (AMD EPYC)."]}